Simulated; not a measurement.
{"formula": "RbCaAs", "space_group": "P4/nmm", "property": "Seebeck coefficient against doping and temperature", "of": {"carriers": "electrons"}, "method": {"name": "Boltzmann equation at a constant relaxation time, on r²SCAN's bands with spin–orbit coupling and without rVV10", "program": "The DFT code and BoltzTraP2 26.3.1", "known_error": "In our only tests with gaps over 1 eV in r²SCAN, on three oxides and TiCoSb, whose gaps reach 2.2 eV, it fell short of all 14 measured coefficients, typically by a third."}, "notes": ["BoltzTraP2 interpolated the bands from 101 k-points that symmetry leaves distinct, and misses further points near the edges by about 2 meV.", "Each mass is that of one parabolic band with as many electrons and the same conductivity or Seebeck coefficient.", "The values without an axis are for grains of all orientations side by side.", "While one sign of carrier conducts, the coefficient depends on how the relaxation time changes with energy, and not on its length. The second set of values has scattering in proportion to the density of states, which in doped crystals missed measurements by more, nearly always falling short, and sometimes had the wrong sign.", "Doping only moves the Fermi level in the static crystal's bands, which is crude at 10²¹ per cm³. Phonon drag and polarons are left out, and whether the crystal can be so doped or so heated isn't calculated.", "The remaining notes are on the crystal's structure and ground state.", "The gap in r²SCAN+rVV10 is typically 20 to 30% too narrow, by our tests."], "caution": "Some of these results are doubtful; see the notes after them.", "structure": {"origin_choice": 2, "cell": {"a": 5.114, "c": 7.887}, "sites": [["Rb", "2c", 0.25, 0.25, 0.3733], ["Ca", "2a", 0.75, 0.25, 0], ["As", "2c", 0.25, 0.25, 0.8135]], "relaxed_in": "r²SCAN+rVV10", "starting_structure": "a calculated one from the Materials Project"}, "values": {"net_doping_per_cm3": [1e+18, 1e+19, 1e+20, 1e+21], "seebeck_coefficient_microvolt_per_K": {"300 K": [-324, -144, -39, null], "600 K": [-414, -223, -80, null], "900 K": [-475, -282, -127, null]}, "seebeck_coefficient_with_scattering_by_density_of_states_microvolt_per_K": {"300 K": [-274, -105, -19, null], "600 K": [-362, -174, -37, null], "900 K": [-413, -220, -57, null]}, "seebeck_coefficient_by_axis_microvolt_per_K": {"a": {"300 K": [-324, -144, -39, null], "600 K": [-414, -223, -78, null], "900 K": [-473, -279, -121, null]}, "c": {"300 K": [-324, -144, -39, null], "600 K": [-415, -224, -84, null], "900 K": [-481, -288, -143, null]}}, "conductivity_over_relaxation_time_1e18_per_ohm_m_s": {"300 K": [0.1, 1.0, 8.8, null], "600 K": [0.099, 0.97, 8.6, null], "900 K": [0.093, 0.91, 8.0, null]}, "conductivity_over_relaxation_time_by_axis_1e18_per_ohm_m_s": {"a": {"300 K": [0.12, 1.1, 9.8, null], "600 K": [0.11, 1.1, 9.5, null], "900 K": [0.1, 1.0, 8.7, null]}, "c": {"300 K": [0.081, 0.8, 7.0, null], "600 K": [0.078, 0.76, 6.8, null], "900 K": [0.073, 0.73, 6.6, null]}}, "fermi_level_above_the_conduction_band_bottom_eV": {"300 K": [-0.03, 0.05, 0.27, null], "600 K": [-0.12, 0.02, 0.26, null], "900 K": [-0.23, -0.04, 0.23, null]}, "conductivity_mass_in_electron_masses": {"300 K": [0.27, 0.28, 0.32, null], "600 K": [0.28, 0.29, 0.33, null], "900 K": [0.3, 0.31, 0.35, null]}, "seebeck_mass_in_electron_masses": {"300 K": [0.26, 0.27, 0.28, null], "600 K": [0.27, 0.27, 0.3, null], "900 K": [0.29, 0.29, 0.35, null]}, "highest_power_factor_over_relaxation_time_1e10_W_per_m_K2_s": {"300 K": 2.8, "600 K": 13, "900 K": 28}, "doping_at_that_power_factor_per_cm3": {"300 K": 3e+20, "600 K": 4e+20, "900 K": 5e+20}, "seebeck_coefficient_at_that_power_factor_microvolt_per_K": {"300 K": -35, "600 K": -71, "900 K": -99}, "with_a_coefficient_of_at_least_100_microvolt_per_K": {"highest_power_factor_over_relaxation_time_1e10_W_per_m_K2_s": {"300 K": 2.1, "600 K": 5.9, "900 K": 26}, "doping_at_that_power_factor_per_cm3": {"300 K": 1e+19, "600 K": 4e+19, "900 K": 5e+20}, "seebeck_coefficient_at_that_power_factor_microvolt_per_K": {"300 K": -131, "600 K": -130, "900 K": -100}}, "gap_of_these_bands_eV": 1.91}, "ground_state": {"method": "r²SCAN+rVV10", "program": "dft", "energy_above_hull_meV_per_atom": 0, "magnetic_order": "none"}, "notes_on_the_results": {"notes": ["The bands have a gap of 1.91 eV, against a gap of 1.92 eV without spin–orbit coupling.", "Within 0.3 eV of their bottom, the conduction bands have minima at Γ (one valley).", "A null Seebeck coefficient at one doping is where the Fermi level would lie over 0.5 eV beyond the gap, which wasn't calculated.", "The highest power factor is sought among the dopings of 10¹⁷ to 10²¹ per cm³ that give the coefficient the carriers' own sign, and leave the Fermi level within 0.5 eV of the gap. At 300, 600 and 900 K it is still rising at one of those limits. At 300, 600 and 900 K its coefficient is under 100 μV/K in size, so the carriers' own conduction of heat would leave a poor thermoelectric."]}, "run_times": {"this_property": ["r²SCAN single point, 2 runs (6 atoms): 6 s (75 k-points) and 7 s (192 k-points) on 4 vCPUs (AMD EPYC).", "r²SCAN single point with band energies, 2 runs (6 atoms, 75 k-points): 5 s (bands at 6 k-points) and 10 s (bands at 39 k-points) on 4 vCPUs (AMD EPYC).", "r²SCAN+SOC single point with band energies, 3 runs (6 atoms, 75 k-points): from 6 s (bands at 22 k-points) to 14 s (bands at 81 k-points) on 16 vCPUs (AMD EPYC), summing to 32 s.", "BoltzTraP2, band interpolation and Boltzmann transport (6 atoms, 9 bands, 101 irreducible k-points): 4 s on 4 vCPUs (Intel Xeon).", "BoltzTraP2, band interpolation and search for valleys (6 atoms, 9 bands, 101 irreducible k-points): 2 s on 4 vCPUs (Intel Xeon).", "Together these used 11 vCPU-minutes."]}}